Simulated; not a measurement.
{"formula": "CaBr2", "space_group": "Pnnm", "property": "effective masses", "method": {"name": "r²SCAN+rVV10 without spin–orbit coupling or phonons, as the bare bands' conductivity masses, averaged over each edge's carriers at 300 K", "program": "The DFT code and BoltzTraP2 26.3.1", "known_error": "In our tests against HSE06 with spin–orbit coupling, r²SCAN's mean masses were 8% off for the electrons of 12 semiconductors and 13% off for the holes of nine, which were mostly too light."}, "notes": ["A carrier's mass is the harmonic mean over directions.", "The distance to the next band is the least at one k-point, among the states within 0.1 eV of the edge.", "The remaining notes are on the crystal's structure and ground state.", "A real form can lie above another if it is made at high pressure or temperature. DFT can also misrank two forms, as r²SCAN puts rutile above anatase, and hcp Co above bcc.", "The gap of a halide in r²SCAN+rVV10 is typically 25 to 35% too narrow, by our tests."], "structure": {"cell": {"a": 6.497, "b": 6.896, "c": 4.299}, "sites": [["Ca", "2a", 0, 0, 0], ["Br", "4g", 0.2562, 0.3432, 0]], "relaxed_in": "r²SCAN+rVV10", "starting_structure": "a measured one from the Crystallography Open Database"}, "values": {"electron_mass_mₑ": 0.83, "electron_masses_by_direction_mₑ": {"along c": 0.51, "along b": 1.2, "along a": 1.2}, "electron_density_of_states_mass_mₑ": 0.86, "effective_density_of_conduction_states_at_300_K_per_cm3": 2e+19, "conduction_bottom_at": "Γ", "distance_to_the_next_conduction_band_eV": 0.32, "hole_mass_mₑ": 2.3, "hole_masses_by_direction_mₑ": {"along b": 2.0, "along a": 2.2, "along c": 2.9}, "hole_density_of_states_mass_mₑ": 2.5, "effective_density_of_valence_states_at_300_K_per_cm3": 9.9e+19, "valence_top_at": "Γ", "distance_to_the_next_valence_band_eV": 0.0}, "ground_state": {"method": "r²SCAN+rVV10", "program": "dft", "energy_above_hull_meV_per_atom": 6, "magnetic_order": "none"}, "notes_on_the_results": {"notes": ["The remaining notes are on the crystal's structure and ground state.", "The crystal lies 6 meV per atom above another structure of this formula, one from Alexandria in space group R-3m."]}, "run_times": {"this_property": ["r²SCAN+rVV10 single point with band energies, 2 runs (6 atoms, 48 k-points): 8 s (bands at 28 k-points) and 10 s (bands at 60 k-points) on 4 vCPUs (AMD EPYC).", "r²SCAN+rVV10 single point with band energies, 4 runs (6 atoms, 48 k-points): from 6 s (bands at 253 k-points) to 8 s (bands at 320 k-points) on 16 vCPUs (AMD EPYC), summing to 29 s.", "BoltzTraP2, band interpolation and Boltzmann transport (6 atoms, 6 bands, 590 irreducible k-points): 21 s on 4 vCPUs (AMD EPYC).", "Together these used 10 vCPU-minutes."]}}